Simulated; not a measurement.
{"formula": "MgTeO4", "space_group": "P2/c", "property": "point defect", "of": {"defect": "interstitial Mg"}, "method": {"name": "r²SCAN supercell at one k-point, searched from several starting structures in PBEsol, corrected for its size, and set against HSE06's band edges", "program": "VASP 6.6.1, with our DFT code for the band edges and the permittivity, and pydefect 0.10.1 for the correction"}, "notes": ["Charges from +2 to −2 were calculated, in a supercell of 96 atoms whose images lie 10.9 Å apart. There, at one mean-value k-point, away from Γ, VASP relaxed eleven defect structures with PBEsol, and then, with r²SCAN, the best at each charge that the defect held. A relaxation stops, often at its first step in the second functional, once it is predicted to gain under 4 meV more in the first or 8 meV in the second, and that gain is counted. One that runs out of steps may have up to 50 meV left. The size correction (after Kumagai and Oba) uses a static permittivity of 8.5 to 11.0 by axis.", "Only its likeliest places were calculated, so a lower one may have been missed. Only the nearest neighbours are listed, so longer bonds may be left out. HSE06 often makes so wide a gap too narrow, by a few tenths of an eV or, in the widest, by over 2 eV, so levels may lie further from one edge or both than is given, and one just inside the true gap may be missed. The edges' error also passes into the formation energies of charged states, and of those with a shallow or localised carrier.", "The remaining notes are on the crystal's structure and ground state.", "The gap in r²SCAN is typically 20 to 30% too narrow, by our tests."], "caution": "Some of these results are doubtful; see the notes after them.", "structure": {"cell": {"a": 4.689, "b": 5.599, "c": 5.038, "beta": 93.11}, "sites": [["Mg", "2e", 0, 0.1525, 0.25], ["Te", "2f", 0.5, 0.6662, 0.25], ["O", "4g", 0.24, 0.1229, 0.5949], ["O", "4g", 0.2818, 0.395, 0.0665]], "relaxed_in": "r²SCAN", "starting_structure": "a calculated one from the Materials Project"}, "values": {"host_band_gap_eV": 3.62, "stable_charges": [2, 0], "further_charges_may_be_stable": true, "transition_levels": [{"charges": "+2/0", "above_valence_band_eV": 2.81, "below_conduction_band_eV": 0.81}], "formation_energy_with_fermi_level_at_valence_band_top_eV": {"+2": -1.4, "+1": 1.41, "0": 4.21}, "formation_energy_with_fermi_level_in_mid_gap_eV": 2.21, "growth_for_these_energies": {"chemical_potentials_from_elements_at_0_K_eV": {"Mg": -5.38}, "in_equilibrium_with": ["solid Mg₃TeO₆ from the Materials Project", "solid Mg₂Te₃O₈ from the Materials Project"]}, "capture_of_a_carrier": {"charge_before": 0, "captures": "hole", "zero_phonon_line_eV": 2.8, "relaxation_energy_eV": 0.94, "mean_phonon_energy_meV": 68, "huang_rhys_factor": 13.8, "classical_barrier_to_nonradiative_capture_eV": 0.92, "emission_peak_if_radiative_eV": 1.86, "emission_width_at_300_K_eV": 0.64}}, "ground_state": {"method": "r²SCAN", "program": "our DFT code", "energy_above_hull_meV_per_atom": 0, "magnetic_order": "none"}, "notes_on_the_results": {"notes": ["Aligned by the mean electrostatic potential, HSE06's valence-band top lies 0.88 eV below r²SCAN's, and its conduction-band bottom 0.30 eV above r²SCAN's, whose gap is 2.43 eV with the supercell's settings. These values leave out spin–orbit coupling, which hardly changes the ground state's gap. Unless it is said below, a deep level stays put while those edges move, so its depth changes by that edge's shift.", "The level (+2/0) takes more than one electron at once, but there the charge +1 lies 0.01 eV higher, so near that a negative U isn't shown.", "At a charge of +2, it has 6 O at 2.00 Å. At a charge of 0, it has 6 O at 1.97 to 2.09 Å. At a charge of −2, it has 6 O at 2.03 to 2.06 Å.", "By these energies the crystal can't form from O₂ at 1000 K and 1 bar (−1.10 eV for O), so the growth that needs the least of that gas is taken, whether or not it is the best. From its element at 0 K, whatever else that would form, it costs 5.38 eV less.", "At a charge of 0 the defect can capture a hole from the valence-band top, which frees 2.80 eV. The atoms then move, by 2.0 amu^½ Å in mass-weighted distance, and give 0.94 eV to phonons, so the emission peaks at 1.86 eV. Of that relaxation, 0.30 eV is the correction for the cell's size, mostly for the ions' polarisation beyond it. The motion and its forces are only those within the cell. By the forces that set off that motion, the phonons' mean energy is 68 meV, and so the Huang–Rhys factor is 14. That makes the band 0.60 eV wide at half its height in the cold, and 0.64 eV at 300 K. The two states' parabolas cross 0.92 eV up, which is the classical barrier to capture without light. Any error in HSE06's gap passes into these energies. This capture is at the level (+1/0), 2.80 eV above the valence-band top and 0.82 eV below the conduction-band bottom. That isn't among the levels above, since the state at a charge of +1 misses being stable by 0.01 eV where it comes nearest. In that state, with one unpaired electron and 77% of the atoms' spin on one Te and four O, it has 6 O at 1.98 to 2.04 Å. Stiff modes rule the phonons' mean energy, so the Huang–Rhys factor is a lower bound. The hole is taken from its band's edge, though by this method it first traps itself in this crystal, by 0.70 eV, which would lower the zero-phonon line by as much. In our tests in GaN, this method's emission peaks were 0.15 to 0.9 eV too low.", "At a charge of +2 at least one starting structure didn't settle, or rearranged the whole cell, and is left out. At a charge of −2 the defect has more electrons than its kind usually holds. The extra electrons may be trapped on the host's atoms beside it, and no run shows whether they would be lower if trapped far away.", "At a charge of −2, but for the move of the conduction-band bottom to HSE06's, electrons are bound hardly more deeply than in the perfect crystal, if at all, and may lie on the host. So that charge isn't counted. Whether a charge more negative than 0 is stable isn't known, since that turns on an energy that this method can't give.", "These numbers aren't settled, and are only for information. With the Fermi level at the valence-band top, the formation energy came out at 7.83 eV at a charge of −1 and 11.33 eV at −2. Counted from the valence-band top, the runs put the level (0/−2) at 3.56 eV.", "With the Fermi level less than 0.70 eV above the valence-band top its energy is below zero, so it would form until it had pushed the Fermi level back."], "on_the_method": {"known_error": "This sort of defect wasn't checked systematically, but donors' levels deeper than 0.1 eV were 0.4 eV from measured ones on average, and anion vacancies' 0.6 eV; formation energies were 0.5 eV off for Schottky and Frenkel pairs, nearly all in halides, and a like calculation of neutral oxygen vacancies was 0.8 eV off."}}, "run_times": {"this_property": ["Our DFT code, r²SCAN single point (12 atoms, 72 k-points): 8 s on 4 vCPUs (Intel Xeon Platinum 8488C).", "Our DFT code, HSE06 single point with band energies (12 atoms, 72 k-points, bands at 1 k-point): 50 s on 16 vCPUs (Intel Xeon).", "Our DFT code, r²SCAN single point with band energies (12 atoms, 160 k-points, bands at 4 k-points): 12 s on 4 vCPUs (Intel Xeon).", "Our DFT code, r²SCAN DFPT Γ-point phonons, permittivity and Born charges with their ground state (12 atoms, 108 k-points, further k-points of its own for the field's response): 76 s on 4 vCPUs (AMD EPYC).", "pydefect, finite-size charge corrections, 14 runs: 2 to 3 s each on 4 vCPUs, summing to 36 s.", "Its runs, timed or not, include those on the perfect crystal, and any on an element, but not those behind its hull of competing phases."]}}